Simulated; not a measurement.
{"formula": "Rb2KCoF6", "space_group": "C2/m", "property": "infrared spectrum", "method": {"name": "r²SCAN+U (U = 2.3 eV on Co), from the harmonic vibrations at Γ and the Born charges, with those charges from Berry phases, and with the electronic permittivity in HSE06", "program": "our DFT code", "known_error": "In our tests of r²SCAN on 200 measured infrared and Raman lines of 41 crystals, half of the frequencies were within 1.6% and nine in ten within 7%, soft ones worst, but no intensity was compared with a measurement; none of those tests was on a magnet."}, "notes": ["In our tests HSE06's electronic permittivity was 5% below the measured one in MnO, and 7 to 25% below PBEsol+U's in four oxides.", "By symmetry, the optical modes are 7Ag + 5Bg, seen in Raman spectra alone; and 6Au + 9Bu, seen in infrared spectra alone.", "Only a few kinds of bond are examined in naming a mode's motion, so it may also stretch others.", "The lines are at their harmonic, transverse frequencies, and a negative one is imaginary. Stability away from Γ wasn't calculated. Intensities are areas, averaged over directions and for a mole of the formula as it's written. A relative one has the largest as 100, and is null where symmetry forbids the line. Brackets give the direction of the field that is absorbed. Only the main shares of the kinetic energy are given.", "The remaining notes are on the crystal's structure and ground state.", "In our tests on five chlorides and bromides, the gap in r²SCAN with a U was up to 1.5 eV too narrow. We have tested no fluoride, whose gap may be several eV too narrow.", "r²SCAN+U can choose the wrong magnetic order, or give one to a crystal that really has none.", "With a U, an order of the d orbitals can distort a crystal far more than it really does."], "caution": "Some of these results are doubtful; see the notes after them.", "values": {"infrared_active_lines": 15, "strongest_line_cm-1": 474, "its_intensity_km_per_mol": 436, "total_intensity_km_per_mol": 1961, "highest_polar_longitudinal_frequency_cm-1": 554, "lines": [{"frequency_cm-1": -11, "symmetry": "Bg", "relative_intensity": null, "raman_active": true, "kinetic_energy": "F 98%", "motion": "turns CoF₆ groups"}, {"frequency_cm-1": 32, "symmetry": "Bg", "relative_intensity": null, "raman_active": true, "kinetic_energy": "F 94%", "motion": "turns CoF₆ groups"}, {"frequency_cm-1": 65, "symmetry": "Ag", "relative_intensity": null, "raman_active": true, "kinetic_energy": "F 78%, Rb 22%", "motion": "turns CoF₆ groups"}, {"frequency_cm-1": 71, "symmetry": "Bg", "relative_intensity": null, "raman_active": true, "kinetic_energy": "Rb 92%"}, {"frequency_cm-1": 72, "symmetry": "Ag", "relative_intensity": null, "raman_active": true, "kinetic_energy": "Rb 98%"}, {"frequency_cm-1": 76, "symmetry": "Au (∥ b)", "relative_intensity": 20, "raman_active": false, "kinetic_energy": "Rb 54%, F 31%"}, {"frequency_cm-1": 80, "symmetry": "Bu (⊥ b)", "relative_intensity": 18, "raman_active": false, "kinetic_energy": "Rb 55%, F 29%"}, {"frequency_cm-1": 81, "symmetry": "Ag", "relative_intensity": null, "raman_active": true, "kinetic_energy": "Rb 80%, F 20%"}, {"frequency_cm-1": 88, "symmetry": "Bu (⊥ b)", "relative_intensity": 16, "raman_active": false, "kinetic_energy": "Rb 55%, F 26%"}, {"frequency_cm-1": 143, "symmetry": "Au (∥ b)", "relative_intensity": 2, "raman_active": false, "kinetic_energy": "F 93%", "motion": "bends CoF₆ groups"}, {"frequency_cm-1": 153, "symmetry": "Bu (⊥ b)", "relative_intensity": 8, "raman_active": false, "kinetic_energy": "F 80%, K 19%", "motion": "bends CoF₆ groups"}, {"frequency_cm-1": 156, "symmetry": "Au (∥ b)", "relative_intensity": 5, "raman_active": false, "kinetic_energy": "F 83%, K 16%", "motion": "bends CoF₆ groups"}, {"frequency_cm-1": 179, "symmetry": "Au (∥ b)", "relative_intensity": 17, "raman_active": false, "kinetic_energy": "K 53%, F 47%"}, {"frequency_cm-1": 181, "symmetry": "Bu (⊥ b)", "relative_intensity": 22, "raman_active": false, "kinetic_energy": "K 66%, F 32%"}, {"frequency_cm-1": 184, "symmetry": "Bu (⊥ b)", "relative_intensity": 20, "raman_active": false, "kinetic_energy": "K 63%, F 35%"}, {"frequency_cm-1": 205, "symmetry": "Bg", "relative_intensity": null, "raman_active": true, "kinetic_energy": "F 99%", "motion": "stretches Co–F antisymmetrically"}, {"frequency_cm-1": 226, "symmetry": "Ag", "relative_intensity": null, "raman_active": true, "kinetic_energy": "F 100%", "motion": "bends CoF₆ groups"}, {"frequency_cm-1": 235, "symmetry": "Bg", "relative_intensity": null, "raman_active": true, "kinetic_energy": "F 100%", "motion": "bends CoF₆ groups"}, {"frequency_cm-1": 251, "symmetry": "Ag", "relative_intensity": null, "raman_active": true, "kinetic_energy": "F 100%", "motion": "bends CoF₆ groups"}, {"frequency_cm-1": 275, "symmetry": "Au (∥ b)", "relative_intensity": 7, "raman_active": false, "kinetic_energy": "F 49%, Co 41%", "motion": "bends CoF₆ groups"}, {"frequency_cm-1": 277, "symmetry": "Bu (⊥ b)", "relative_intensity": 11, "raman_active": false, "kinetic_energy": "F 49%, Co 40%", "motion": "bends CoF₆ groups"}, {"frequency_cm-1": 283, "symmetry": "Bu (⊥ b)", "relative_intensity": 9, "raman_active": false, "kinetic_energy": "F 52%, Co 40%", "motion": "bends CoF₆ groups"}, {"frequency_cm-1": 391, "symmetry": "Ag", "relative_intensity": null, "raman_active": true, "kinetic_energy": "F 100%", "motion": "stretches Co–F antisymmetrically"}, {"frequency_cm-1": 456, "symmetry": "Bu (⊥ b)", "relative_intensity": 93, "raman_active": false, "kinetic_energy": "F 68%, Co 31%", "motion": "stretches Co–F antisymmetrically"}, {"frequency_cm-1": 474, "symmetry": "Bu (⊥ b)", "relative_intensity": 100, "raman_active": false, "kinetic_energy": "F 70%, Co 30%", "motion": "stretches Co–F antisymmetrically"}, {"frequency_cm-1": 490, "symmetry": "Au (∥ b)", "relative_intensity": 100, "raman_active": false, "kinetic_energy": "F 67%, Co 32%", "motion": "stretches Co–F antisymmetrically"}, {"frequency_cm-1": 530, "symmetry": "Ag", "relative_intensity": null, "raman_active": true, "kinetic_energy": "F 100%", "motion": "stretches Co–F symmetrically"}]}, "structure": {"cell": {"a": 10.757, "b": 6.196, "c": 6.255, "beta": 124.67}, "sites": [["Rb", "4i", 0.2477, 0, 0.7454], ["K", "2a", 0, 0, 0], ["Co", "2d", 0, 0.5, 0.5], ["F", "4i", 0.2831, 0, 0.2382], ["F", "8j", 0.0243, 0.2792, 0.3137]], "relaxed_in": "r²SCAN+U (U = 2.3 eV on Co)", "starting_structure": "a calculated one from the Materials Project"}, "ground_state": {"method": "r²SCAN+U", "program": "our DFT code", "energy_above_hull_meV_per_atom": 0, "magnetic_order": "antiferromagnetic"}, "repeats": [{"of": "the infrared spectrum", "report": ["Where the record gives no value, any figure that this repeat has for it isn't a value either.", "The lines weren't found again. In VASP a mode is imaginary, at 36i cm⁻¹, so the crystal would distort."]}], "notes_on_the_results": {"notes": ["The second strongest line, at 490 cm⁻¹, is 100% as strong as the strongest, so a small error could make them change places.", "The Born charges, as means over directions and each element's atoms, are 1.22 for Rb, 1.29 for K, 2.95 for Co and −1.11 for F. A line's dipole needn't follow from the mean Born charges, since their principal values run from −1.71 to −0.80 for F.", "The lowest vibration at Γ, at 11i cm⁻¹, is too near zero to tell whether the crystal would distort.", "The remaining notes are on the crystal's structure and ground state.", "The crystal's relaxation began in space group Fm-3m with 10 atoms in the primitive cell, and didn't keep that symmetry.", "Against the structure on which the magnetic orders were first compared, the lowest one's relaxation strains the crystal by up to 1.1% and shifts atoms by up to 0.28 Å."]}, "run_times": {"this_property": ["Our DFT code, r²SCAN+U finite-difference Γ-point phonons with their ground state (20 atoms, 64 k-points, spin-polarised): 30 min on 16 vCPUs (AMD EPYC).", "Our DFT code, r²SCAN+U single point with Berry-phase polarisation, 19 runs (20 atoms, 75 k-points, spin-polarised): 11 to 75 s each on 16 vCPUs, summing to 8.6 min.", "Our DFT code, HSE06 single point (20 atoms, 15 k-points, spin-polarised): 2.1 min on 16 vCPUs (AMD EPYC).", "Our DFT code, HSE06 DFPT permittivity and Born charges with their ground state (20 atoms, 15 k-points, further k-points of its own for the field's response, spin-polarised): 4.8 min on 32 vCPUs (Intel Xeon).", "Together these used 13 vCPU-hours."]}}